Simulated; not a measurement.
{"formula": "Sr3Ga2O6", "space_group": "I4/mmm", "property": "shifts of the vibrations at Γ with pressure", "method": {"name": "harmonic modes at Γ, from force constants by perturbation theory in r²SCAN, in cells with 2% less and more volume, with the shape and atoms relaxed", "program": "The DFT code, with our own scripts for the modes and their slopes", "known_error": "In our tests on 14 insulators without moments, half of 62 measured slopes, all under 10 cm⁻¹ per GPa, were met within 0.4, and nine in ten within 1.1."}, "notes": ["A Grüneisen parameter is −d ln ν/d ln V, and a slope is that times the frequency over the bulk modulus, both at zero pressure and 0 K.", "In our tests, two codes' Grüneisen parameters differed by up to 0.15 for lines above 170 cm⁻¹, and mostly by up to 0.4 for those from 90 to 150, and none under 90 was compared. For a line near 90 cm⁻¹ that pressure softens fast, they were −5.9 and −4.4.", "Polar modes are taken at their transverse frequencies.", "The remaining notes are on the crystal's structure and ground state.", "The gap in r²SCAN is typically 20 to 30% too narrow, by our tests."], "structure": {"cell": {"a": 3.851, "c": 20.169}, "sites": [["Sr", "2a", 0, 0, 0], ["Sr", "4e", 0, 0, 0.1816], ["Ga", "4e", 0, 0, 0.3962], ["O", "4e", 0, 0, 0.3037], ["O", "8g", 0, 0.5, 0.0845]], "relaxed_in": "r²SCAN", "starting_structure": "a calculated one from the Open Quantum Materials Database"}, "values": {"highest_mode_slope_cm-1_per_GPa": 4.1, "highest_mode_gruneisen_parameter": 0.8, "least_gruneisen_parameter_of_modes_from_50_cm-1": 0.66, "modes": [{"frequency_cm-1": 86, "symmetry": "Eg", "allowed_in": "Raman", "gruneisen_parameter": 1.1, "slope_cm-1_per_GPa": 0.8, "kinetic_energy_and_motion": "Sr 59%, Ga 31%"}, {"frequency_cm-1": 116, "symmetry": "Eu", "allowed_in": "infrared", "gruneisen_parameter": 2.0, "slope_cm-1_per_GPa": 1.8, "kinetic_energy_and_motion": "Sr 95%"}, {"frequency_cm-1": 157, "symmetry": "Eg", "allowed_in": "Raman", "gruneisen_parameter": 2.2, "slope_cm-1_per_GPa": 2.8, "kinetic_energy_and_motion": "Sr 40%, Ga 35%, O 25%"}, {"frequency_cm-1": 170, "symmetry": "A1g", "allowed_in": "Raman", "gruneisen_parameter": 2.25, "slope_cm-1_per_GPa": 3.0, "kinetic_energy_and_motion": "Ga 57%, Sr 24%, O 19%"}, {"frequency_cm-1": 173, "symmetry": "Eu", "allowed_in": "infrared", "gruneisen_parameter": 1.86, "slope_cm-1_per_GPa": 2.5, "kinetic_energy_and_motion": "Sr 46%, Ga 28%, O 25%"}, {"frequency_cm-1": 176, "symmetry": "A2u", "allowed_in": "infrared", "gruneisen_parameter": 2.71, "slope_cm-1_per_GPa": 3.8, "kinetic_energy_and_motion": "Sr 58%, Ga 22%, O 20%"}, {"frequency_cm-1": 191, "symmetry": "A1g", "allowed_in": "Raman", "gruneisen_parameter": 1.27, "slope_cm-1_per_GPa": 1.9, "kinetic_energy_and_motion": "Sr 75%, Ga 24%"}, {"frequency_cm-1": 212, "symmetry": "A2u", "allowed_in": "infrared", "gruneisen_parameter": 1.6, "slope_cm-1_per_GPa": 2.7, "kinetic_energy_and_motion": "Sr 84%"}, {"frequency_cm-1": 213, "symmetry": "B2u", "allowed_in": "neither Raman nor infrared", "gruneisen_parameter": 1.81, "slope_cm-1_per_GPa": 3.1, "kinetic_energy_and_motion": "O 100%"}, {"frequency_cm-1": 229, "symmetry": "Eu", "allowed_in": "infrared", "gruneisen_parameter": 1.11, "slope_cm-1_per_GPa": 2.0, "kinetic_energy_and_motion": "O 72%, Ga 26%"}, {"frequency_cm-1": 250, "symmetry": "Eg", "allowed_in": "Raman", "gruneisen_parameter": 1.06, "slope_cm-1_per_GPa": 2.1, "kinetic_energy_and_motion": "O 81%, Ga 17%"}, {"frequency_cm-1": 268, "symmetry": "B1g", "allowed_in": "Raman", "gruneisen_parameter": 1.6, "slope_cm-1_per_GPa": 3.4, "kinetic_energy_and_motion": "O 100%"}, {"frequency_cm-1": 302, "symmetry": "Eu", "allowed_in": "infrared", "gruneisen_parameter": 2.27, "slope_cm-1_per_GPa": 5.5, "kinetic_energy_and_motion": "O 83%"}, {"frequency_cm-1": 309, "symmetry": "Eg", "allowed_in": "Raman", "gruneisen_parameter": 2.22, "slope_cm-1_per_GPa": 5.5, "kinetic_energy_and_motion": "O 87%"}, {"frequency_cm-1": 371, "symmetry": "A2u", "allowed_in": "infrared", "gruneisen_parameter": 0.66, "slope_cm-1_per_GPa": 1.9, "kinetic_energy_and_motion": "O 64%, Ga 33%"}, {"frequency_cm-1": 460, "symmetry": "A1g", "allowed_in": "Raman", "gruneisen_parameter": 0.89, "slope_cm-1_per_GPa": 3.2, "kinetic_energy_and_motion": "O 91%"}, {"frequency_cm-1": 549, "symmetry": "Eg", "allowed_in": "Raman", "gruneisen_parameter": 2.04, "slope_cm-1_per_GPa": 8.9, "kinetic_energy_and_motion": "O 96%; stretches Ga–O"}, {"frequency_cm-1": 551, "symmetry": "Eu", "allowed_in": "infrared", "gruneisen_parameter": 2.04, "slope_cm-1_per_GPa": 8.9, "kinetic_energy_and_motion": "O 96%; stretches Ga–O"}, {"frequency_cm-1": 638, "symmetry": "A2u", "allowed_in": "infrared", "gruneisen_parameter": 1.0, "slope_cm-1_per_GPa": 5.1, "kinetic_energy_and_motion": "O 92%; stretches Ga–O"}, {"frequency_cm-1": 652, "symmetry": "A1g", "allowed_in": "Raman", "gruneisen_parameter": 0.8, "slope_cm-1_per_GPa": 4.1, "kinetic_energy_and_motion": "O 88%; stretches Ga–O"}], "bulk_modulus_GPa": 126, "percent_change_of_axes_for_1_percent_of_volume": {"a": 0.31, "c": 0.39}}, "ground_state": {"method": "r²SCAN", "program": "dft", "energy_above_hull_meV_per_atom": 16, "magnetic_order": "none"}, "notes_on_the_results": {"notes": ["A separate calculation of its harmonic spectrum, by frozen waves, found no imaginary mode at its own wavevectors."]}, "run_times": {"this_property": ["r²SCAN relaxation in a fixed cell, 5 runs (11 atoms, 256 k-points): from 12 s (4 steps) to 28 s (5 steps) on 4 vCPUs, summing to 1.8 min.", "r²SCAN DFPT Γ-point phonons with their ground state, 3 runs (11 atoms, 100 k-points): 15 to 17 s each on 16 vCPUs (AMD EPYC), summing to 49 s.", "Together these used 20 vCPU-minutes."]}}